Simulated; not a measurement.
{"formula": "AlSbSe4", "space_group": "C2/m", "property": "plasma frequency and Fermi velocity", "method": {"name": "r²SCAN+rVV10", "program": "The DFT code and BoltzTraP2 26.3.1", "known_error": "In our tests on 28 metals, its plasma frequencies missed the measured ones by 13% in the median and were mostly too high, most of all in the magnets Fe and FeSn, at 1.7 and 2.6 times the measured."}, "notes": ["BoltzTraP2 interpolated the bands from 414 irreducible k-points. The sums over the Fermi surface are at 300 K, without spin–orbit coupling. The plasma frequency is Drude's, unscreened. All electrons are taken to have one mean free path λ, which isn't calculated. Correlations that make electrons heavier are left out."], "structure": {"cell": {"a": 12.52, "b": 3.715, "c": 6.394, "beta": 98.63}, "sites": [["Al", "2a", 0, 0, 0], ["Sb", "2d", 0, 0.5, 0.5], ["Se", "4i", 0.1267, 0, 0.3561], ["Se", "4i", 0.3807, 0, 0.1222]], "relaxed_in": "r²SCAN+rVV10", "starting_structure": "a calculated one from the Alexandria database"}, "values": {"plasma_frequency_eV": 1.85, "rms_fermi_velocity_1e5_m_per_s": 3.17, "resistivity_times_mean_free_path_1e-16_ohm_m2": 54.4, "lowest_plasma_frequency_eV": 1.5, "highest_plasma_frequency_eV": 2.31, "resistivity_times_mean_free_path_along_best_axis_1e-16_ohm_m2": 39.6, "resistivity_times_mean_free_path_along_worst_axis_1e-16_ohm_m2": 71.0}, "ground_state": {"method": "r²SCAN+rVV10", "program": "dft", "energy_above_hull_meV_per_atom": 67, "magnetic_order": "none"}, "notes_on_the_results": {"notes": ["The plasma frequency is 2.31 eV at 14° from c, 1.64 along b and 1.50 at 14° from the normal to the bc plane, with a root mean square of 1.85. On their own k-mesh, these sums have 0.32 states per eV and atom at the Fermi level.", "The resistivity times λ is 39.6 × 10⁻¹⁶ Ω m² at 20° from [10−1], 63.2 at 16° from [101] and 71.0 along b, with a harmonic mean of 54.4."]}, "run_times": {"this_property": ["r²SCAN+rVV10 single point with band energies, 3 runs (6 atoms, 324 k-points): from 7 s (bands at 148 k-points) to 10 s (bands at 414 k-points) on 16 vCPUs (AMD EPYC), summing to 25 s.", "BoltzTraP2, band interpolation and Boltzmann transport, 2 runs (6 atoms, 6 bands): 4 s (148 irreducible k-points) and 5 s (414 irreducible k-points) on 4 vCPUs (AMD EPYC).", "Together these used 7.3 vCPU-minutes."]}}